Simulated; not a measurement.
{"formula": "Mg3Pd2Au3", "space_group": "Pmmm", "property": "plasma frequency and Fermi velocity", "method": {"name": "r²SCAN", "program": "The DFT code and BoltzTraP2 26.3.1", "known_error": "In our tests on 28 metals, its plasma frequencies missed the measured ones by 13% in the median and were mostly too high, most of all in the magnets Fe and FeSn, at 1.7 and 2.6 times the measured."}, "notes": ["BoltzTraP2 interpolated the bands from 252 irreducible k-points. The sums over the Fermi surface are at 300 K, without spin–orbit coupling. The plasma frequency is Drude's, unscreened. All electrons are taken to have one mean free path λ, which isn't calculated. Correlations that make electrons heavier are left out."], "values": {"plasma_frequency_eV": 6.29, "rms_fermi_velocity_1e5_m_per_s": 8.71, "resistivity_times_mean_free_path_1e-16_ohm_m2": 12.0, "lowest_plasma_frequency_eV": 5.59, "highest_plasma_frequency_eV": 7.08, "resistivity_times_mean_free_path_along_best_axis_1e-16_ohm_m2": 10.3, "resistivity_times_mean_free_path_along_worst_axis_1e-16_ohm_m2": 13.1}, "structure": {"cell": {"a": 4.102, "b": 4.134, "c": 7.76}, "sites": [["Mg", "1a", 0, 0, 0], ["Mg", "1c", 0, 0, 0.5], ["Mg", "1f", 0.5, 0.5, 0], ["Pd", "2s", 0.5, 0, 0.24], ["Au", "1h", 0.5, 0.5, 0.5], ["Au", "2r", 0, 0.5, 0.2412]], "relaxed_in": "r²SCAN", "starting_structure": "a calculated one from the Alexandria database"}, "ground_state": {"method": "r²SCAN", "program": "dft", "energy_above_hull_meV_per_atom": 23, "magnetic_order": "none"}, "notes_on_the_results": {"notes": ["The plasma frequency is 7.08 eV along c, 6.10 along a and 5.59 along b, with a root mean square of 6.29. On their own k-mesh, these sums have 0.33 states per eV and atom at the Fermi level.", "The resistivity times λ is 10.3 × 10⁻¹⁶ Ω m² along c, 13.0 along a and 13.1 along b, with a harmonic mean of 12.0."]}, "run_times": {"this_property": ["r²SCAN single point with band energies (8 atoms, 392 k-points, bands at 107 k-points): 38 s on 4 vCPUs (Intel Xeon).", "r²SCAN single point with band energies, 2 runs (8 atoms, 392 k-points): 10 s (bands at 252 k-points) and 18 s (bands at 320 k-points) on 16 vCPUs (AMD EPYC).", "BoltzTraP2, band interpolation and Boltzmann transport, 2 runs (8 atoms, 6 bands): 17 s (107 irreducible k-points) and 17 s (252 irreducible k-points) on 4 vCPUs (AMD EPYC).", "Together these used 12 vCPU-minutes."]}}